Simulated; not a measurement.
{"formula": "Ti2Nb4Ga3C3", "space_group": "C2/c", "property": "electric field gradients and quadrupole couplings", "method": {"name": "r²SCAN", "program": "dft", "known_error": "In our tests on 74 crystals, 83 quadrupole couplings of various elements lay typically 10% from the measured ones, and within 25% four times in five, though small ones can be far off."}, "notes": ["The gradients are for atoms at rest. Vzz is the tensor's principal value of largest size. A coupling is the size of eQVzz/h, for the isotope's tabulated quadrupole moment Q (Stone, IAEA, INDC(NDS)-0833, 2021). A site's number counts its element's sites in the structure's order."], "caution": "Some of these results are doubtful; see the notes after them.", "values": {"sites": {"Ti": {"Vzz_1e21_V_per_m2": 1.02, "asymmetry": 0.39, "isotope": "49Ti", "quadrupole_coupling_size_MHz": 6.09, "highest_NQR_line_MHz": 1.28}, "Nb1": {"Vzz_1e21_V_per_m2": 3.27, "asymmetry": 0.22, "isotope": "93Nb", "quadrupole_coupling_size_MHz": 25.3, "highest_NQR_line_MHz": 4.2}, "Nb2": {"Vzz_1e21_V_per_m2": 3.23, "asymmetry": 0.25, "isotope": "93Nb", "quadrupole_coupling_size_MHz": 25.0, "highest_NQR_line_MHz": 4.14}, "Ga1": {"Vzz_1e21_V_per_m2": -14.0, "asymmetry": 0.07, "Vzz_axis": "at 38° to its shortest bond (to Ti)", "isotope": "69Ga", "quadrupole_coupling_size_MHz": 58.0, "highest_NQR_line_MHz": 29.0}, "Ga2": {"Vzz_1e21_V_per_m2": -14.1, "asymmetry": 0.06, "Vzz_axis": "at 38° to its shortest bond (to Ti)", "isotope": "69Ga", "quadrupole_coupling_size_MHz": 58.1, "highest_NQR_line_MHz": 29.1}, "C1": {"Vzz_1e21_V_per_m2": 0.23, "asymmetry": 0.11}, "C2": {"Vzz_1e21_V_per_m2": 0.21, "asymmetry": 0.54}}}, "structure": {"cell": {"a": 9.31, "b": 5.379, "c": 13.879, "beta": 102.91}, "sites": [["Ti", "8f", 0.0537, 0.0827, 0.9124], ["Nb", "8f", 0.1132, 0.4156, 0.09], ["Nb", "8f", 0.2206, 0.4172, 0.4099], ["Ga", "4e", 0, 0.5966, 0.25], ["Ga", "8f", 0.1602, 0.0769, 0.2501], ["C", "4c", 0.25, 0.25, 0], ["C", "8f", 0.0822, 0.2467, 0.5]], "relaxed_in": "r²SCAN", "starting_structure": "a calculated one from the Open Quantum Materials Database"}, "ground_state": {"method": "r²SCAN", "program": "dft", "energy_above_hull_meV_per_atom": 0, "magnetic_order": "none"}, "notes_on_the_results": {"notes": ["By Löwdin's projections, Ga1's p orbital along the axis of Vzz holds 1.01 electrons, and the two across it 0.64 each on average; Ga2's p orbital along the axis of Vzz holds 1.01 electrons, and the two across it 0.65 each on average. These counts move charge from anions to cations, so they compare only between sites with like neighbours, and to about 0.03 electron. In our tests such counts followed large changes of a gradient, but not always those of about 10%.", "At Ti, Nb1, Nb2, C1 and C2, a coarser mesh of k-points may change the gradient by up to a quarter, or by 0.04 × 10²¹ V/m² where it is small."]}, "run_times": {"this_property": ["r²SCAN single point with electric field gradients, 2 runs (24 atoms): 25 s (300 k-points) and 61 s (576 k-points) on 16 vCPUs (Intel Xeon).", "r²SCAN single point (24 atoms, 300 k-points): 19 s on 16 vCPUs (AMD EPYC).", "Together these used 28 vCPU-minutes."]}}